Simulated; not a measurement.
{"formula": "BaSrIrGe", "space_group": "R3m", "property": "relaxed structure and formation energy", "method": {"name": "r²SCAN+rVV10", "program": "dft", "known_error": "On layered crystals in our tests, it missed measured formation enthalpies by 0.08 eV per atom and volumes by 1.9% on average. Its competing phases and elements may have used any of our builds. Put on one zero, their energies agreed within 0.13 meV per atom in nine of ten, but about one magnetic run in fifty ended in another state."}, "notes": ["A learned potential took the relaxation's first steps, and DFT finished it. No distortion of lower symmetry was looked for, except any that an order of spins or orbitals brings, so the crystal may be unstable against one.", "The values with spin–orbit coupling rest on a further run, with no atom moved. All the others leave it out.", "The hull is built from a list of measured and predicted phases of these elements, in the same method. Most of those were relaxed by a learned potential and then loosely by DFT, which in a few left the potential's cell as it was.", "In our tests the cohesive energies of 22 transition metals missed by 0.4 eV per atom on average, and a compound carries its elements' errors in proportion.", "The states at the Fermi level are averaged over about 0.1 eV.", "Our list of phases has no other structure of this formula, so none was compared."], "values": {"formation_energy_eV_per_atom": -0.503, "energy_above_hull_meV_per_atom": 81, "cohesive_energy_eV_per_atom": 4.46, "band_gap_eV": 0.0, "states_at_fermi_level_per_eV_per_atom": 0.91, "unenhanced_sommerfeld_coefficient_mJ_per_K2_per_mol_of_atoms": 2.14, "density_g_per_cm3": 5.9, "volume_Å3_per_atom": 34.46, "magnetic_order": "none", "formation_energy_with_spin_orbit_eV_per_atom": -0.497, "band_gap_with_spin_orbit_eV": 0.0, "states_at_fermi_level_with_spin_orbit_per_eV_per_atom": 0.79, "dimensions_of_bonding": 2, "is_polar": true, "nearest_neighbours_Å": {"Ir–Ge": 2.49, "Sr–Ge": 3.21, "Ba–Ir": 3.31}, "neighbours": {"Ba": "3 Ir at 3.31 Å and 3 Ge at 3.33 Å", "Sr": "3 Ge at 3.21 Å and 3 Ir at 3.23 Å", "Ir": "3 Ge at 2.49 Å, 3 Sr at 3.23 Å and 3 Ba at 3.31 Å", "Ge": "3 Ir at 2.49 Å, 3 Sr at 3.21 Å and 3 Ba at 3.33 Å"}, "lowest_mixture_of_other_formulas": [{"formula": "Sr2Ir2Ge", "space_group": "C2/c", "share_of_atoms": 0.625, "formation_energy_eV_per_atom": -0.537, "structure_is_from": "OQMD"}, {"formula": "Ba2Ge", "space_group": "Pnma", "share_of_atoms": 0.375, "formation_energy_eV_per_atom": -0.662, "structure_is_from": "the Materials Project"}], "energy_above_that_mixture_meV_per_atom": 81}, "structure": {"cell": {"a": 4.309, "c": 25.719}, "sites": [["Ba", "3a", 0, 0, 0], ["Sr", "3a", 0, 0, 0.1651], ["Ir", "3a", 0, 0, 0.7514], ["Ge", "3a", 0, 0, 0.4196]], "relaxed_in": "r²SCAN+rVV10", "before_relaxation": {"source": "a calculated one from the Alexandria database", "space_group": "R3m", "cell": {"a": 4.379, "c": 25.724}, "sites": [["Ba", "3a", 0, 0, 0], ["Sr", "3a", 0, 0, 0.1641], ["Ir", "3a", 0, 0, 0.7518], ["Ge", "3a", 0, 0, 0.4193]]}}, "notes_on_the_results": {"notes": ["The strongest bonds, judged by their lengths, form layers, and the shortest contact between those is Ba–Sr at 4.99 Å.", "The formation energy is relative to bcc Ba, fcc Sr (ferromagnetic in r²SCAN+rVV10, unlike the real metal; the moments lower that metal by about 8 meV per Sr atom), fcc Ir and diamond Ge.", "No moments survive from a start with parallel spins."]}, "run_times": {"relaxation_and_ground_state": ["The learned potential PET-MAD, first guess at the structure, which DFT may not use (4 atoms): 11 s on 4 vCPUs (AMD EPYC).", "r²SCAN+rVV10 single point, 3 runs (4 atoms): from 7 s (256 k-points, light settings) to 12 s (256 k-points, spin-polarised, light settings) on 4 vCPUs (AMD EPYC), summing to 30 s.", "r²SCAN+rVV10 relaxation (4 atoms, 338 k-points, 6 steps): 18 s on 4 vCPUs (AMD EPYC).", "r²SCAN+rVV10 relaxation (4 atoms, 1,728 k-points, 4 steps): 18 s on 16 vCPUs (AMD EPYC).", "r²SCAN+rVV10 single point with band energies (4 atoms, 392 k-points, bands at 180 k-points): 20 s on 4 vCPUs (AMD EPYC).", "r²SCAN+rVV10 single point with density of states (4 atoms, 1,323 k-points): 12 s on 16 vCPUs (AMD EPYC).", "r²SCAN+rVV10+SOC single point with density of states (4 atoms, 1,323 k-points): 25 s on 16 vCPUs (AMD EPYC).", "Together these used 20 vCPU-minutes."]}}